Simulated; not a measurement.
{"formula": "RbAu2F8", "space_group": "P-1", "property": "band gap", "method": {"name": "HSE06, without phonons or spin–orbit coupling", "program": "dft", "known_error": "We have no test on such magnets, and in our tests on 44 magnetic insulators of 3d metals HSE06 missed the measured gap by 0.7 eV on average."}, "notes": ["The least direct gap is taken within one spin.", "HSE06 with spin–orbit coupling isn't set up here for magnets.", "Spin–orbit coupling, which is left out, may change this gap.", "Coordinates of k are in the reciprocal axes of the conventional cell.", "The remaining notes are on the crystal's structure and ground state.", "Without a U, r²SCAN can turn an insulating oxide or halide with moments into a metal.", "r²SCAN can give a metal moments that are too large, or that the real one lacks, and can choose the wrong order."], "caution": "The crystal's structure or ground state is in some doubt; see the notes after the results.", "values": {"band_gap_eV": 0.43, "gap_type": "indirect", "valence_top_at": "zone-boundary point k = (0, 0.5, 0.5)", "conduction_bottom_at": "zone-boundary point k = (0, 0.5, 0)", "least_direct_gap_eV": 0.48, "least_direct_gap_at": "zone-boundary point k = (0, 0.5, 0)", "band_gap_with_spin_orbit_eV": null, "sizes_of_the_largest_moments_within_atomic_spheres_μB": {"Au": 0.2, "F": 0.13}}, "structure": {"cell": {"a": 4.532, "b": 6.545, "c": 6.589, "alpha": 63.62, "beta": 85.06, "gamma": 88.08}, "sites": [["Rb", "1a", 0, 0, 0], ["Au", "2i", 0.4227, 0.6963, 0.6372], ["F", "2i", 0.0866, 0.5027, 0.7755], ["F", "2i", 0.2401, 0.1041, 0.5079], ["F", "2i", 0.3796, 0.6887, 0.3512], ["F", "2i", 0.4617, 0.7338, 0.9067]], "relaxed_in": "r²SCAN", "starting_structure": "a calculated one from the Alexandria database"}, "ground_state": {"method": "r²SCAN", "program": "dft", "energy_above_hull_meV_per_atom": 55, "band_gap_eV": 0.0, "band_gap_with_spin_orbit_eV": 0.0, "magnetic_order": "ferromagnetic", "kind_of_order_is_decided_in_this_method": false}, "notes_on_the_results": {"notes": ["Both edges belong to the minority spin.", "The remaining notes are on the crystal's structure and ground state.", "The crystal's relaxation began in space group C2/m with 11 atoms in the primitive cell, and didn't keep that symmetry.", "The magnetic order is undecided, since the lowest states are too close to rank with confidence.", "Spin–orbit coupling takes the ground state's density of states at the Fermi level from 0.24 to 0.35 per eV per atom."]}, "run_times": {"this_property": ["HSE06 single point with band energies, 2 runs (11 atoms, 96 k-points, spin-polarised): 92 s (bands at 7 k-points) and 94 s (bands at 5 k-points) on 16 vCPUs (Intel Xeon)."]}}